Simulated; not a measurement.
{"subject": "Diffusion of one Al adatom on Ag(110)", "series": ["Adatoms on Ag(110), in which the adatom changes", "Al adatoms on metals' fcc (110) faces, in which the substrate's metal changes"], "substrate": "The cell has Ag₈₄ and one adatom, in 11.53 × 12.23 Å at 90°, and is 24.1 Å high. It was cut from the fcc crystal (a = 4.077 Å in r²SCAN+rVV10), with close-packed rows along x, and its lowest 36 atoms are held. The clean slab was relaxed in each semilocal method, also from one random shake, which found nothing lower by over 0.02 eV. No other reconstruction was tried, whatever the real face does.", "method": {"r²SCAN+rVV10": "Plane-wave PAW in the DFT code, with a cutoff of 450 eV (the middle of a smooth one), 3 × 3 k-points centred on Γ, Gaussian smearing of 0.15 eV extrapolated to zero, and a dipole correction. Sites and saddles were run without spin, unless a test of each found a lower magnetic state. Each site and saddle is converged to 0.03 eV/Å on DFT's own forces, and each saddle's DFT curvature along its path is negative or nearly zero, unless a doubt says otherwise. Forces had an SCF tolerance of 1e-6 eV an atom, which is looser than the default. Each energy had the default, and the program's search for lower electronic states.", "PBEsol": "Converged in the same way at its own lattice constant (-0.6%), with a cutoff of 420 eV. Its points began at r²SCAN+rVV10's, and it had no search of its own for other sites or paths.", "RPBE": "Converged in the same way at its own lattice constant (+3.3%), with a cutoff of 420 eV. Its points began at r²SCAN+rVV10's, and it had no search of its own for other sites or paths.", "search": "The learned potential PET-MAD-S v1.6.0, corrected to this case's 19 r²SCAN+rVV10 points, proposed the structures. From 7 unlike places it found 1 site and traced 2 paths between sites, and 2 exchanges with one surface atom, of which DFT followed the lowest if it came within about 0.6 eV of the hops. Every energy here is DFT's, but which sites a saddle joins, and the stability of each point in other directions, rest on that corrected potential.", "left_out": "The energies have no zero-point or thermal part, and no spin–orbit coupling. The cell is neutral, and the surface has no defects but those named."}, "known_errors": ["Against 87 measured barriers on flat faces, mostly of metals, r²SCAN+rVV10's median error is 26% (0.08 eV), more often too high than too low, which misses our mark of 20%. Between cases that share an adatom or a substrate and differ by over 0.1 eV, it has the right order in 169 of 186 pairs, with a mean error of 47% of the mean difference. The measurements have errors too, and those of different laboratories sometimes differ severalfold. On the 67 that all three have, the median errors are 25% in r²SCAN+rVV10, 26% in PBEsol and 19% in RPBE.", "Against 26 measured adsorption energies of metal atoms, nearly all on metals, r²SCAN+rVV10's median error is 26% (0.53 eV; always guessing the measured median gives 15%), and it binds too strongly in 21. That misses our mark of 10%.", "A harder search from other starts, begun on another potential, was made for 24 random cases of this sort. It changed none of 31 barriers by over 0.03 eV, and 2 more had a value in only one of the searches. Rearranged structures are only met by chance, and it met one over 0.1 eV below the usual search's lowest in 1 of those cases. In one its lowest site was 1.6 eV (20%) higher.", "In 15 random cases on flat metals, two more layers with a finer k-mesh and more vacuum changed barriers by a mean of 0.01 eV (2% of their mean size) and at most 0.03 eV, and adsorption energies by a mean of 0.04 eV (1% or less of their mean size) and at most 0.14 eV. In 1 case the larger cell gave no barrier. In one more the two cells' lowest sites were unlike structures, 2.8 eV apart.", "In 11 random cases on flat metals, a wider cell changed barriers by a mean of 0.01 eV (3% of their mean size) and at most 0.07 eV, and adsorption energies by a mean of 0.04 eV (1% of their mean size) and at most 0.11 eV. In one more the two cells' lowest sites were unlike structures, 1.1 eV apart."], "meanings": "An adsorption energy is from the clean slab and the free atom, and is negative where the atom binds. A barrier for hopping is the highest saddle on the lowest route that was found from the adatom's lowest site to a copy of it, less that site's energy. A structure counts as rearranged, and not as a site, if an atom of the slab has left its place, or if the adatom lies over 2 Å below where it would touch the slab from above (by covalent radii). In an exchange the adatom takes a surface atom's place, and that atom becomes the adatom. Its barrier also counts from the lowest site.", "energies_eV": {"barrier for hopping, in the easiest direction": {"r²SCAN+rVV10": 0.211, "PBEsol": 0.229, "RPBE": 0.189}, "barrier for hopping, in any other direction": {"r²SCAN+rVV10": 0.957, "PBEsol": 1.018, "RPBE": 0.826}, "barrier for exchange with a surface atom": {"r²SCAN+rVV10": 0.174, "PBEsol": 0.19, "RPBE": 0.115}, "adsorption energy": {"r²SCAN+rVV10": -3.492, "PBEsol": -3.699, "RPBE": -2.788}}, "agreement_between_methods": ["The barrier for hopping spans 0.040 eV among these 3 methods, or 19% of their mean size.", "The adsorption energy spans 0.911 eV among these 3 methods, or 27% of their mean size.", "Of the easiest hop and exchange, exchange is lower in r²SCAN+rVV10, PBEsol and RPBE.", "They agree on the sign of each energy that more than one of them gives."], "rates_per_second": {"about": "At 25, 100, 250 and 400 °C, for crossing one copy of that saddle from the site that its barrier counts from, by transition-state theory with no tunnelling or recrossing. Every method takes r²SCAN+rVV10's prefactors, which treat the adatom alone, on a held slab, as a quantum harmonic oscillator. The prefactors haven't been checked against measurements, and an error of 0.1 eV in a barrier changes a rate 49-fold at 25 °C and 5.6-fold at 400 °C.", "hopping, in the easiest direction": {"prefactor": "3.1e12, 3.1e12, 3.1e12, 3.1e12 (from vibrations of 3.7, 6.0 and 6.2 THz at the site, and 5.4 and 7.9 THz across the saddle)", "r²SCAN+rVV10": "8.5e8, 4.4e9, 2.9e10, 8.3e10", "PBEsol": "4.2e8, 2.5e9, 2.0e10, 6.1e10", "RPBE": "2.0e9, 8.8e9, 4.8e10, 1.2e11", "fastest_over_slowest": "4.7, 3.5, 2.4, 2"}, "hopping, in any other direction": {"prefactor": "4.4e12, 4.3e12, 4.3e12, 4.3e12 (from vibrations of 3.7, 6.0 and 6.2 THz at the site, and 4.7 and 6.7 THz across the saddle)", "r²SCAN+rVV10": "2.9e-4, 5.1e-1, 2.6e3, 2.9e5", "PBEsol": "2.7e-5, 7.7e-2, 6.7e2, 1.0e5", "RPBE": "4.8e-2, 3.0e1, 4.7e4, 2.8e6", "fastest_over_slowest": "1.8e3, 3.9e2, 71, 27"}, "exchange with a surface atom": {"prefactor": "3.1e12, 3.1e12, 3.1e12, 3.1e12 (assumed to be that for hopping in the easiest direction, so these rates may be tenfold off or more)", "note": "The barrier is under 3 kT from 250 °C in RPBE, and from 400 °C in r²SCAN+rVV10. The motion is then no longer by separate hops, and the rate is only a scale.", "r²SCAN+rVV10": "3.6e9, 1.4e10, 6.6e10, 1.6e11", "PBEsol": "1.9e9, 8.5e9, 4.6e10, 1.2e11", "RPBE": "3.6e10, 8.8e10, 2.5e11, 4.3e11", "fastest_over_slowest": "19, 10, 5.3, 3.6"}}, "routes_in_r²SCAN+rVV10": {"barrier for hopping, in the easiest direction": "The route runs along the close-packed rows. On the corrected potential the route has 1 move, of 2.9 Å, and advances by (2.9, 0.0) Å.", "barrier for hopping, in any other direction": "The route runs across the close-packed rows. On the corrected potential the route has 1 move, of 4.1 Å, and advances by (0.0, 4.1) Å.", "barrier for exchange with a surface atom": "On the corrected potential the Ag atom that is pushed out ends 4.7 Å from where the adatom was, across the close-packed rows."}, "sites_and_saddles_in_r²SCAN+rVV10": {"lowest site": {"place": "a hollow of the trough", "nearest_neighbours_A": "1 Ag at 2.60, 4 Ag at 2.68", "height_over_the_clean_slab's_outermost_atom_A": 1.09, "most_displaced_atom_of_the_slab": "Ag, by 0.19 Å", "adatom's_Bader_charge_e": 0.85, "adatom's_Hirshfeld_moment_muB": 0.0, "change_in_the_work_function_eV": 0.1, "atoms_around_the_adatom_A": "Al 0.00 0.00 0.00; Ag 0.00 0.00 -2.60; Ag -1.43 2.01 -1.03; Ag 1.43 2.02 -1.03; Ag 1.43 -2.02 -1.03; Ag -1.43 -2.01 -1.03; Ag 2.88 0.00 -2.41; Ag -2.89 0.00 -2.41"}, "saddle of the hop in the easiest direction": {"energy_over_the_lowest_site_eV": 0.211, "place": "a long bridge, in the trough", "nearest_neighbours_A": "1 Ag at 2.48, 1 Ag at 2.49, 2 Ag at 2.75", "height_over_the_clean_slab's_outermost_atom_A": 1.03, "most_displaced_atom_of_the_slab": "Ag, by 0.27 Å", "adatom's_Bader_charge_e": 0.96, "adatom's_Hirshfeld_moment_muB": 0.0, "change_in_the_work_function_eV": 0.06, "adatom's_rough_share_of_the_motion_along_the_path": 0.84, "atoms_around_the_adatom_A": "Al 0.00 0.00 0.00; Ag 0.00 2.30 -0.95; Ag 0.00 -2.30 -0.95; Ag -1.43 0.00 -2.34; Ag 1.44 0.00 -2.34; Ag -2.84 2.04 -1.00; Ag 2.85 2.04 -1.00; Ag -2.84 -2.05 -1.00; Ag 2.85 -2.05 -1.00"}, "saddle of the hop in another direction": {"energy_over_the_lowest_site_eV": 0.957, "place": "a short bridge, on a row", "nearest_neighbours_A": "1 Ag at 2.49, 1 Ag at 2.50", "height_over_the_clean_slab's_outermost_atom_A": 1.95, "most_displaced_atom_of_the_slab": "Ag, by 0.09 Å", "adatom's_Bader_charge_e": 0.76, "adatom's_Hirshfeld_moment_muB": 0.0, "change_in_the_work_function_eV": -0.05, "adatom's_rough_share_of_the_motion_along_the_path": 0.97, "atoms_around_the_adatom_A": "Al 0.00 0.00 0.00; Ag 1.53 0.00 -1.97; Ag -1.54 0.00 -1.97; Ag 0.00 2.02 -3.26; Ag 0.00 -2.03 -3.26; Ag 1.44 4.06 -1.94; Ag -1.44 4.06 -1.94; Ag -1.44 -4.07 -1.94; Ag 1.44 -4.07 -1.94; Ag 4.34 0.00 -1.93; Ag -4.34 0.00 -1.93"}, "saddle of the exchange": {"energy_over_the_lowest_site_eV": 0.174, "nearest_neighbours_A": "1 Ag at 2.51, 1 Ag at 2.57, 1 Ag at 2.61, 1 Ag at 2.80, 1 Ag at 2.87", "height_over_the_clean_slab's_outermost_atom_A": 0.84, "most_displaced_atom_of_the_slab": "Ag, by 0.85 Å", "adatom's_Bader_charge_e": 0.98, "adatom's_Hirshfeld_moment_muB": 0.0, "change_in_the_work_function_eV": 0.06, "adatom's_rough_share_of_the_motion_along_the_path": 0.45, "atoms_around_the_adatom_A": "Al 0.00 0.00 0.00; Ag -0.63 -2.39 -0.39; Ag 0.94 0.41 -2.36; Ag -0.56 2.42 -0.80; Ag 2.15 -1.62 -0.79; Ag -1.95 0.30 -2.08; Ag 2.29 2.34 -0.82; Ag -3.40 -1.74 -0.80; Ag -0.55 -1.70 -3.60"}, "end of the exchange": {"nearest_neighbours_A": "1 Ag at 2.64, 1 Ag at 2.69, 1 Ag at 2.70, 1 Ag at 2.71, 1 Ag at 2.77, 1 Ag at 2.82, 1 Ag at 2.85, 1 Ag at 2.90", "height_over_the_clean_slab's_outermost_atom_A": -0.15, "most_displaced_atom_of_the_slab": "Ag, by 2.51 Å, with its neighbours 1 Al at 2.64, 1 Ag at 2.68, 1 Ag at 2.78, 1 Ag at 2.81, 1 Ag at 2.95 Å", "place": "in the place of the atom that it pushed out", "adatom's_Bader_charge_e": 1.06, "adatom's_Hirshfeld_moment_muB": 0.0, "change_in_the_work_function_eV": -0.06, "atoms_around_the_adatom_A": "Al 0.00 0.00 0.00; Ag 1.14 -1.98 1.32; Ag -1.42 1.97 -1.16; Ag 1.43 1.97 -1.17; Ag 0.01 -0.06 -2.71; Ag -1.40 -2.10 -1.14; Ag -2.81 -0.06 0.16; Ag 2.84 -0.06 0.18; Ag 1.46 -2.12 -1.34; Ag -2.88 -0.07 -2.67; Ag 2.91 -0.05 -2.68; Ag 0.01 4.04 0.15"}}, "clean_surface": {"work_function_eV": {"r²SCAN+rVV10": 4.19, "PBEsol": 4.29, "RPBE": 3.98}, "top_layer's_d_band_centre_from_the_Fermi_level_eV": {"r²SCAN+rVV10": {"Ag": -4.32}}}, "free_atom": {"moment_muB": {"r²SCAN+rVV10": 1.0, "PBEsol": 1.0, "RPBE": 1.0}}, "run_times": ["r²SCAN+rVV10 relaxation of a bulk metal in the DFT code (1 atoms): 8 s on 8 vCPUs (AMD EPYC).", "r²SCAN+rVV10 relaxation of a clean slab (84 atoms): 518 s on 16 vCPUs (AMD EPYC).", "search for sites and paths on the learned potential PET-MAD-S v1.6.0 (85 atoms): 211 s on 8 vCPUs (AMD EPYC).", "r²SCAN+rVV10 single points that steer the search in the DFT code, 3 runs (85 atoms): 12 to 19 s each on one H100.", "search for sites and paths on the learned potential PET-MAD-S v1.6.0, corrected to the DFT points so far, 2 runs (85 atoms): 222 to 245 s each on 8 vCPUs (AMD EPYC, Intel Xeon).", "r²SCAN+rVV10 points that settle a minimum, and its search for lower states, in the DFT code, 2 runs (85 atoms): 48 to 51 s each on one H100.", "r²SCAN+rVV10 points that settle a saddle, and its search for lower states, in the DFT code, 4 runs (85 atoms): 44 to 50 s each on one H100.", "r²SCAN+rVV10 single point of a clean slab, with the search for lower states, in the DFT code (84 atoms): 584 s on 16 vCPUs (AMD EPYC).", "r²SCAN+rVV10 states of a free atom in the DFT code (1 atoms): 222 s on 8 vCPUs (AMD EPYC).", "r²SCAN+rVV10 single points for the adatom's vibrations in the DFT code, 3 runs (85 atoms): 22 to 29 s each on one H100.", "PBEsol relaxation of a bulk metal in the DFT code (1 atoms): 8 s on 8 vCPUs (AMD EPYC).", "PBEsol relaxation of a clean slab, 2 runs (84 atoms): 24 to 316 s each on 16 vCPUs (AMD EPYC).", "PBEsol single point of a clean slab, with the search for lower states, in the DFT code (84 atoms): 492 s on 16 vCPUs (AMD EPYC).", "PBEsol states of a free atom in the DFT code (1 atoms): 65 s on 8 vCPUs (AMD EPYC).", "PBEsol points that settle a minimum, and its search for lower states, in the DFT code (85 atoms): 39 s on one H100.", "PBEsol points that settle a saddle, and its search for lower states, in the DFT code, 3 runs (85 atoms): 29 to 41 s each on one H100.", "RPBE relaxation of a bulk metal in the DFT code (1 atoms): 8 s on 8 vCPUs (AMD EPYC).", "RPBE relaxation of a clean slab, 2 runs (84 atoms): 24 to 328 s each on 16 vCPUs (AMD EPYC).", "RPBE single point of a clean slab, with the search for lower states, in the DFT code (84 atoms): 362 s on 16 vCPUs (AMD EPYC).", "RPBE states of a free atom in the DFT code (1 atoms): 41 s on 8 vCPUs (AMD EPYC).", "RPBE points that settle a minimum, and its search for lower states, in the DFT code (85 atoms): 28 s on one H100.", "RPBE points that settle a saddle, and its search for lower states, in the DFT code, 3 runs (85 atoms): 31 to 33 s each on one H100."]}